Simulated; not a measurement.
{"formula": "MgCr4O8", "space_group": "R-3m", "property": "electric field gradients and quadrupole couplings", "method": {"name": "r²SCAN+U (U = 1 eV on Cr)", "program": "dft", "known_error": "In our tests on 74 crystals, none a known magnet or with a U, 83 quadrupole couplings lay typically 10% from the measured ones, but small ones can be far off, and in four salts with nearly degenerate d orbitals Fe's Mössbauer splittings were mostly 1.6 to 3 times too large."}, "notes": ["The gradients are for atoms at rest. Vzz is the tensor's principal value of largest size. A coupling is the size of eQVzz/h, for the isotope's tabulated quadrupole moment Q (Stone, IAEA, INDC(NDS)-0833, 2021). A site's number counts its element's sites in the structure's order.", "The gradients are those of the magnetic state, whose order, uneven filling of the orbitals or slight distortion can give a site a gradient or an asymmetry that the structure's symmetry forbids. Where it makes a site's atoms differ, the largest is given. An NQR line leaves out the hyperfine field of that order, which would split it.", "The remaining notes are on the crystal's structure and ground state.", "r²SCAN+U can choose the wrong magnetic order, or give one to a crystal that really has none."], "caution": "Some of these results are doubtful; see the notes after them.", "structure": {"cell": {"a": 5.854, "c": 29.025}, "sites": [["Mg", "6c", 0, 0, 0.0635], ["Cr", "6c", 0, 0, 0.25], ["Cr", "9d", 0.5, 0, 0.5], ["Cr", "9e", 0.5, 0, 0], ["O", "6c", 0, 0, 0.1304], ["O", "6c", 0, 0, 0.3637], ["O", "18h", 0.1417, 0.8583, 0.2032], ["O", "18h", 0.1524, 0.8476, 0.7065]], "relaxed_in": "r²SCAN+U (U = 1 eV on Cr)", "starting_structure": "a calculated one from the Open Quantum Materials Database"}, "values": {"sites": {"Mg": {"Vzz_1e21_V_per_m2": -0.28, "asymmetry": 0.0, "Vzz_axis": "along c (towards a neighbouring O)", "isotope": "25Mg", "quadrupole_coupling_size_MHz": 1.34, "highest_NQR_line_MHz": 0.401}, "Cr1": {"Vzz_1e21_V_per_m2": -0.75, "asymmetry": 0.0, "isotope": "53Cr", "quadrupole_coupling_size_MHz": 2.7, "highest_NQR_line_MHz": 1.35}, "Cr2": {"Vzz_1e21_V_per_m2": -3.59, "asymmetry": 0.39, "isotope": "53Cr", "quadrupole_coupling_size_MHz": 13.0, "highest_NQR_line_MHz": 6.67}, "Cr3": {"Vzz_1e21_V_per_m2": 3.22, "asymmetry": 0.85, "isotope": "53Cr", "quadrupole_coupling_size_MHz": 11.7, "highest_NQR_line_MHz": 6.52}, "O1": {"Vzz_1e21_V_per_m2": -1.76, "asymmetry": 0.0, "isotope": "17O", "quadrupole_coupling_size_MHz": 1.09, "highest_NQR_line_MHz": 0.328}, "O2": {"Vzz_1e21_V_per_m2": 0.86, "asymmetry": 0.0, "isotope": "17O", "quadrupole_coupling_size_MHz": 0.53, "highest_NQR_line_MHz": 0.159}, "O3": {"Vzz_1e21_V_per_m2": -1.82, "asymmetry": 0.73, "isotope": "17O", "quadrupole_coupling_size_MHz": 1.12, "highest_NQR_line_MHz": 0.311}, "O4": {"Vzz_1e21_V_per_m2": -1.46, "asymmetry": 0.3, "isotope": "17O", "quadrupole_coupling_size_MHz": 0.907, "highest_NQR_line_MHz": 0.267}}}, "ground_state": {"method": "r²SCAN+U", "program": "dft", "energy_above_hull_meV_per_atom": 98, "magnetic_order": "ferrimagnetic", "kind_of_order_is_decided_in_this_method": false}, "notes_on_the_results": {"notes": ["At Cr1, Cr2, Cr3, O1, O2, O3 and O4, a coarser mesh of k-points may change the gradient by up to a quarter, or by 0.04 × 10²¹ V/m² where it is small.", "Where the asymmetry is near 1, Vzz's sign and axis say little.", "The remaining notes are on the crystal's structure and ground state.", "The magnetic order is undecided, since the lowest states are too close to rank with confidence.", "The electrons with a U may settle in several states, and this is the lowest that a search found in this cell.", "The crystal comes out as a metal with its U, which suits insulators: a U favours moments, and an order of charges or orbitals that would open a gap can be missed."]}, "run_times": {"this_property": ["r²SCAN+U single point with electric field gradients, 2 runs (26 atoms, spin-polarised): 30 s (196 k-points) and 51 s (392 k-points) on 16 vCPUs (AMD EPYC)."]}}